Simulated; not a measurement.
{"formula": "AgMg2Nb2O8", "space_group": "P-1", "property": "refractive index and optical absorption", "method": {"name": "r²SCAN by independent particles, moved to HSE06's gap, without excitons, local fields, phonons or spin–orbit coupling", "program": "dft", "known_error": "We have no test on magnets, and in our tests on 54 other crystals with direct gaps over 1.2 eV, it missed the refractive index measured below the gap by 3% on average."}, "notes": ["The onsets share the error of HSE06's gap. We have no test on such magnets, and in our tests on 44 magnetic insulators of 3d metals HSE06 missed the measured gap by 0.7 eV on average.", "The remaining notes are on the crystal's structure and ground state.", "r²SCAN can choose the wrong magnetic order, or give one to a crystal that really has none."], "caution": "Some of these results are doubtful; see the notes after them.", "structure": {"cell": {"a": 5.154, "b": 6.081, "c": 10.176, "alpha": 103.83, "beta": 91.02, "gamma": 90.75}, "sites": [["Ag", "2i", 0.249, 0.3392, 0.5014], ["Mg", "2i", 0.2481, 0.5891, 0.9565], ["Mg", "2i", 0.2542, 0.1295, 0.0398], ["Nb", "2i", 0.2345, 0.9722, 0.7426], ["Nb", "2i", 0.2641, 0.6952, 0.2543], ["O", "2i", 0.05, 0.9057, 0.1209], ["O", "2i", 0.0635, 0.2125, 0.6588], ["O", "2i", 0.0779, 0.7327, 0.6286], ["O", "2i", 0.1205, 0.444, 0.1133], ["O", "2i", 0.3782, 0.8485, 0.8866], ["O", "2i", 0.4158, 0.5403, 0.3708], ["O", "2i", 0.4439, -0.0116, 0.3406], ["O", "2i", 0.4537, 0.3053, 0.8837]], "relaxed_in": "r²SCAN", "starting_structure": "a calculated one from the Materials Project"}, "values": {"refractive_index_at_long_wavelengths": 2.18, "electronic_permittivity": 4.73, "refractive_index_at_589_nm": 2.44, "refractive_index_at_589_nm_by_polarisation": {"at 35° from b": 2.17, "at 19° from a": 2.52, "at 17° from c": 2.61}, "birefringence_at_long_wavelengths": 0.26, "birefringence_at_589_nm": 0.436, "abbe_number": null, "onset_of_direct_absorption_at_1_per_μm_eV": 2.13, "onset_above_band_gap_eV": 0.04, "onset_of_direct_absorption_at_10_per_μm_eV": 2.25, "direct_absorption_at_589_nm_per_μm": 0, "efficiency_of_an_ideal_solar_cell_0.5_μm_thick_by_direct_absorption_percent": 17.9}, "ground_state": {"method": "r²SCAN", "program": "dft", "energy_above_hull_meV_per_atom": 69, "magnetic_order": "antiferromagnetic"}, "notes_on_the_results": {"notes": ["Every transition is moved up by 1.33 eV, which makes the least direct gap 2.11 eV, as in HSE06. That is also its band gap, to within 0.02 eV.", "The transition across r²SCAN's least direct gap is forbidden or nearly so: its Kane energy 2|p|²/m is under 0.01 eV. No transition at that point up to 3.0 eV higher has a mean Kane energy of 1 eV.", "Some polarisation reaches 1 per μm at 2.11 eV, and at 2.23 eV all of them do, a spread of 0.12 eV. The first polarisation lies at 22° from c and the last at 46° from b, 81° apart.", "Up to 9 eV, the mean ε₂, smoothed by 0.1 eV, has peaks of 1.0 at 2.3 eV, 2.8 at 3.4 eV and 5.0 at 6.9 eV.", "The mean index rises by 0.0104 from 656 to 486 nm, for an Abbe number of 138.9, which doesn't count, since the crystal absorbs at or near those wavelengths.", "Sunlight (AM1.5G) offers 12.7 mA/cm² above the band gap of 2.09 eV, of which a film 500 nm thick on a mirror, with no reflection at its front, absorbs 10.9. With only the radiative loss of a perfect absorber with that gap, a film's efficiency would be 17.9%. That is as uncertain as the absorption near the edge.", "The shift exceeds the gap that it corrects, so the strength of the absorption near the edge is uncertain. Where that absorption is strong, the index is uncertain too, even at long wavelengths. In a magnet one shift for all transitions is crude, and those within an ion's own shell, which colour many such crystals, are missing.", "The remaining notes are on the crystal's structure and ground state.", "Without a U, the gap in r²SCAN of a compound with moments on an open d shell can be several times too narrow."]}, "run_times": {"this_property": ["HSE06 single point with band energies (52 atoms, 12 k-points, bands at 7 k-points, spin-polarised): 97 s on 32 vCPUs (AMD EPYC).", "r²SCAN single point with independent-particle optics (52 atoms, 60 k-points, 30-point k-mesh for the optics, 406 bands, k·p interpolation between the k-points, spin-polarised): 3.5 min on 16 vCPUs (AMD EPYC).", "r²SCAN single point with independent-particle optics (52 atoms, 60 k-points, 1 k-point for the optics, 104 empty bands, spin-polarised): 1.7 min on 16 vCPUs (AMD EPYC).", "Together these used 2.3 vCPU-hours."]}}